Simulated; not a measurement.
{"material": "amorphous SiO₂/largely crystalline HfO₂ with an oxide layer of 50% Ga and 50% Ta", "family": "dipole layers between amorphous silica and largely crystalline hafnia", "design": {"dopant": "Ta", "codopant": "Ga", "share": 50}, "added_cations_1e14_per_cm2": {"Ga": 3.63, "Ta": 3.63}, "method": "Learned potentials made this structure. NEP89 quenched the two films, and PET-MAD relaxed them, and then, with every mass set to 25 u, melted the middle of the stack at 5000 K, held it at 3200 K for 4.5 ps, cooled it to 1400 K in 9 ps and then to 100 K, and relaxed it. r²SCAN at 500 eV (PAW, Γ point, dipole correction) then relaxed it for up to 12 steps, towards 0.12 eV/Å. Atoms tagged 0 stayed where the potentials put them, and those tagged 2 moved as one body. The undoped stacks' and crystalline oxides' values were calculated beforehand in the DFT code, with the same PAW files. A threshold shift is the vacuum step of a blank, which is the same stack with a layer of HfO₂, less this stack's.", "check_against_measurements": "This method missed its check: for six elements, differences between mean shifts were 0.32 V off, where 0.25 was allowed and predicting no change gives 0.44. That supports a large change's direction, and not its size. The other quantities are unchecked. No measured shift was compared for Ga.", "limits": "There is no silicon channel, gate metal or fixed charge, and the layer was put at the interface by hand. The potentials have no explicit long-range electrostatics. PET-MAD's energies favour large dipoles more than r²SCAN's do, so it probably exaggerates differences between layers. The slab's free faces can set its gap. The melt's height is fixed by an assumed volume for each oxide, which the added thickness mostly repeats.", "note": "This is one small glass. Its step scatters from glass to glass by 0.6 to 1.2 V, depending on the layer, so only the mean of many is a prediction. A state's shares are as the DFT code divides it among the atoms, and another division would give other shares.", "zero_of_the_shifts": "The blank only adds HfO₂ to HfO₂, which should shift nothing, yet its vacuum step lies 0.26 ± 0.05 V from that of the stack with no layer, for an unknown cause. So the zero of these shifts is unsure by about that much, and those from the blank were mostly more negative than the measured ones.", "threshold_shift_of_all_cells_V": {"mean": 0.022, "standard_error": 0.058, "cells": 127, "mean_from_the_stack_with_no_layer": 0.29}, "r2SCAN": {"vacuum_step_hafnia_less_silica_eV": -1.119, "slab_gap_eV": 3.673, "highest_filled_state_shares": {"Si": 0.0, "O": 0.95, "Hf": 0.05, "Ta": 0.0, "Ga": 0.0}, "lowest_empty_state_shares": {"Si": 0.01, "O": 0.37, "Hf": 0.06, "Ta": 0.56, "Ga": 0.01}, "threshold_shift_V": -0.122, "largest_force_left_eV_per_angstrom": 0.115, "dopants": {"Ga": {"effective_coordination_number": 3.61, "oxygen_bond_angstrom": 1.836, "share_of_its_oxygens_on_Si": 0.38, "share_of_its_oxygens_on_Hf": 0.38}, "Ta": {"effective_coordination_number": 4.85, "oxygen_bond_angstrom": 1.916, "share_of_its_oxygens_on_Si": 0.25, "share_of_its_oxygens_on_Hf": 0.55}}, "Si_O_Si_bridges": 43, "oxygens_on_one_Si": 10, "O_O_bonds": 0}, "structure_from_the_learned_potentials": {"cell_angstrom": [10.5, 10.5, 29.0], "elements": "Si Si O O O O Si Si O Si Si Si O O Si O O O O O Si Si Si O Si Si O O Si Si O Si O O O O O Si Si O O O O O O O O O O O Si O Si O O O Si O O O Si O O O O O O O O Si Si O O O O O Hf Hf Hf O O O Hf O O O O O Hf O Hf O Hf O O O O Hf O O Hf O Hf Hf Hf O O Hf Hf O Hf O O O O O Hf O O O O O Hf Hf Hf O Hf O Hf O O O O O O Hf O O O O O Hf O Hf Ta O O Ta O O O O Ta O Ga O O Ga O O O Ga O Ta Ga O O O", "tags": "111011101000100000101010100111110001000011100110010010100101111001100101112111111212122221212121122212221112112222121112212121122211112222221121111111111111111111111111", "positions_angstrom": [[10.421, 10.206, 11.022], [8.24, 1.011, 9.138], [1.811, 5.714, 9.447], [2.651, 1.291, 7.146], [1.478, 10.222, 10.49], [9.638, 8.793, 11.395], [2.289, 7.258, 11.804], [8.625, 1.405, 6.037], [8.025, 6.974, 12.619], [2.862, 2.906, 7.077], [1.826, 6.92, 8.43], [10.411, 3.842, 5.987], [5.682, 1.252, 12.587], [6.499, 3.457, 7.31], [7.624, 4.631, 7.354], [4.256, 3.054, 6.156], [7.015, 5.874, 6.531], [8.949, 10.359, 5.614], [7.131, 9.411, 12.332], [7.37, 8.236, 5.489], [5.917, 10.215, 13.09], [3.783, 0.12, 7.184], [3.249, 3.3, 10.176], [3.461, 9.398, 6.153], [8.087, 8.318, 11.598], [7.291, 8.768, 8.695], [8.755, 1.414, 7.68], [7.908, 4.627, 14.088], [0.937, 4.974, 10.598], [8.39, 4.027, 10.13], [4.444, 9.6, 12.66], [4.26, 5.008, 12.511], [2.096, 7.242, 5.284], [6.136, 8.044, 7.805], [7.091, 1.838, 5.551], [8.973, 4.564, 18.215], [9.135, 4.276, 6.9], [0.604, 6.722, 5.771], [6.324, 7.329, 6.341], [3.176, 3.6, 8.536], [1.806, 3.647, 10.88], [2.536, 0.656, 13.21], [7.998, 2.446, 9.912], [7.843, 4.937, 8.918], [9.776, 2.42, 5.405], [7.482, 8.0, 10.122], [1.412, 8.481, 8.694], [1.421, 3.504, 6.57], [3.222, 7.095, 7.607], [9.965, 4.428, 10.269], [3.409, 7.758, 6.128], [8.639, 8.682, 7.736], [7.358, 5.444, 12.763], [4.869, 7.239, 5.62], [2.981, 8.071, 10.541], [10.0, 7.893, 5.506], [8.78, 8.806, 6.087], [10.377, 0.65, 12.329], [7.026, 10.352, 8.943], [7.724, 4.528, 11.504], [9.771, 0.586, 13.818], [5.766, 5.443, 12.927], [9.226, 9.557, 14.014], [5.224, 0.85, 6.96], [3.758, 9.966, 8.645], [4.077, 1.395, 17.878], [4.284, 4.241, 11.065], [0.204, 5.249, 5.15], [0.657, 6.54, 7.388], [2.492, 9.314, 9.572], [5.748, 2.313, 6.438], [9.488, 0.331, 9.877], [6.506, 4.442, 18.276], [6.564, 9.561, 20.031], [8.139, 2.578, 23.844], [8.774, 8.056, 18.759], [7.805, 6.12, 18.799], [5.065, 4.36, 19.729], [4.94, 7.901, 19.66], [3.565, 4.149, 13.713], [0.873, 9.558, 20.138], [2.889, 6.082, 23.838], [0.029, 7.742, 19.71], [0.08, 2.58, 23.787], [6.648, 1.054, 18.04], [8.14, 6.076, 23.839], [2.882, 9.581, 23.842], [0.034, 7.833, 21.83], [9.285, 7.83, 23.417], [3.926, 7.412, 17.77], [6.698, 9.577, 22.317], [1.208, 1.164, 17.891], [9.286, 0.827, 23.419], [1.287, 6.113, 20.15], [7.811, 4.324, 22.027], [6.852, 7.231, 15.299], [6.476, 2.605, 20.14], [4.032, 0.829, 23.417], [5.284, 0.828, 21.832], [7.813, 0.825, 22.031], [2.565, 2.738, 18.426], [5.285, 7.827, 21.83], [4.032, 7.83, 23.414], [4.035, 4.33, 23.419], [0.122, 0.884, 19.624], [3.785, 4.378, 18.091], [1.252, 4.353, 18.274], [1.449, 6.082, 22.311], [5.141, 0.823, 16.242], [3.913, 6.135, 19.957], [6.698, 6.076, 22.316], [7.812, 7.829, 22.029], [5.284, 4.328, 21.834], [0.036, 0.829, 21.831], [8.95, 0.132, 18.845], [0.081, 6.082, 23.784], [2.537, 5.997, 18.395], [0.21, 1.118, 14.982], [3.995, 8.177, 14.848], [2.562, 7.833, 22.023], [2.564, 0.832, 22.025], [5.621, 9.611, 17.226], [6.698, 2.575, 22.317], [7.754, 2.818, 18.463], [1.446, 9.582, 22.312], [1.278, 2.57, 20.149], [5.043, 0.893, 19.644], [0.076, 9.582, 23.786], [1.449, 2.581, 22.314], [2.887, 2.581, 23.843], [1.014, 7.414, 17.948], [3.924, 2.616, 20.011], [6.444, 6.068, 20.249], [2.215, 5.912, 16.065], [5.323, 9.577, 23.784], [9.286, 4.326, 23.414], [5.329, 2.577, 23.791], [5.331, 6.081, 23.79], [8.134, 9.578, 23.85], [2.563, 4.331, 22.027], [9.272, 6.073, 20.171], [10.366, 4.346, 19.708], [0.035, 4.327, 21.829], [5.225, 7.91, 16.309], [8.461, 8.201, 15.083], [8.26, 9.315, 16.514], [9.814, 7.066, 15.553], [7.607, 2.892, 14.84], [6.087, 10.158, 14.712], [3.309, 0.31, 15.614], [8.371, 2.694, 16.45], [9.294, 2.557, 19.72], [7.506, 9.569, 18.306], [3.616, 1.767, 10.47], [3.907, 1.034, 12.085], [1.45, 9.035, 15.379], [3.495, 6.406, 12.401], [1.656, 1.129, 16.041], [1.793, 8.376, 12.839], [1.011, 6.2, 11.682], [8.438, 1.578, 13.816], [1.062, 7.413, 16.086], [4.038, 9.649, 19.785], [2.795, 9.453, 14.064], [2.69, 4.363, 15.256], [6.467, 7.605, 18.154], [2.368, 2.876, 16.199], [5.872, 2.509, 15.335]]}, "structure_after_r2SCAN": {"cell_angstrom": [10.5, 10.5, 29.0], "elements": "Si Si O O O O Si Si O Si Si Si O O Si O O O O O Si Si Si O Si Si O O Si Si O Si O O O O O Si Si O O O O O O O O O O O Si O Si O O O Si O O O Si O O O O O O O O Si Si O O O O O Hf Hf Hf O O O Hf O O O O O Hf O Hf O Hf O O O O Hf O O Hf O Hf Hf Hf O O Hf Hf O Hf O O O O O Hf O O O O O Hf Hf Hf O Hf O Hf O O O O O O Hf O O O O O Hf O Hf Ta O O Ta O O O O Ta O Ga O O Ga O O O Ga O Ta Ga O O O", "tags": "111011101000100000101010100111110001000011100110010010100101111001100101112111111212122221212121122212221112112222121112212121122211112222221121111111111111111111111111", "positions_angstrom": [[10.543, 10.33, 10.959], [8.243, 1.017, 9.137], [1.871, 5.73, 9.452], [2.651, 1.291, 7.146], [1.565, 10.349, 10.38], [9.869, 8.87, 11.344], [2.386, 7.282, 11.854], [8.625, 1.405, 6.037], [8.355, 7.006, 12.472], [2.862, 2.906, 7.077], [1.826, 6.92, 8.43], [10.411, 3.842, 5.987], [5.985, 1.268, 12.633], [6.499, 3.457, 7.31], [7.624, 4.631, 7.354], [4.256, 3.054, 6.156], [7.015, 5.874, 6.531], [8.949, 10.359, 5.614], [7.463, 9.461, 12.376], [7.37, 8.236, 5.489], [6.207, 10.219, 13.098], [3.783, 0.12, 7.184], [3.391, 3.353, 10.17], [3.461, 9.398, 6.153], [8.327, 8.372, 11.538], [7.291, 8.768, 8.695], [8.755, 1.414, 7.68], [8.173, 4.83, 14.032], [1.038, 4.982, 10.62], [8.49, 4.028, 10.091], [4.763, 9.608, 12.614], [4.53, 5.107, 12.388], [2.096, 7.242, 5.284], [6.136, 8.044, 7.805], [7.091, 1.838, 5.551], [9.654, 4.857, 18.147], [9.135, 4.276, 6.9], [0.604, 6.722, 5.771], [6.324, 7.329, 6.341], [3.176, 3.6, 8.536], [1.968, 3.698, 10.929], [2.844, 0.652, 13.124], [8.036, 2.464, 9.892], [7.843, 4.937, 8.918], [9.776, 2.42, 5.405], [7.598, 8.053, 10.122], [1.422, 8.468, 8.731], [1.421, 3.504, 6.57], [3.222, 7.095, 7.607], [10.087, 4.405, 10.201], [3.409, 7.758, 6.128], [8.639, 8.682, 7.736], [7.606, 5.55, 12.678], [4.869, 7.239, 5.62], [3.003, 8.142, 10.592], [10.0, 7.893, 5.506], [8.78, 8.806, 6.087], [10.608, 0.844, 12.21], [7.026, 10.352, 8.943], [7.914, 4.507, 11.506], [10.196, 0.779, 13.768], [6.011, 5.671, 12.739], [9.743, 9.72, 13.955], [5.224, 0.85, 6.96], [3.758, 9.966, 8.645], [4.598, 1.565, 17.856], [4.471, 4.343, 10.944], [0.204, 5.249, 5.15], [0.657, 6.54, 7.388], [2.52, 9.323, 9.565], [5.748, 2.313, 6.438], [9.506, 0.358, 9.862], [7.197, 4.736, 18.21], [7.272, 9.873, 19.947], [8.87, 2.904, 23.756], [9.437, 8.454, 18.739], [8.497, 6.453, 18.69], [5.759, 4.662, 19.639], [5.654, 8.197, 19.547], [3.99, 4.205, 13.634], [1.517, 9.892, 20.035], [3.62, 6.409, 23.75], [0.708, 8.067, 19.634], [0.811, 2.907, 23.699], [7.232, 1.378, 17.984], [8.872, 6.403, 23.751], [3.613, 9.908, 23.753], [0.765, 8.159, 21.742], [10.016, 8.156, 23.329], [4.596, 7.728, 17.677], [7.429, 9.904, 22.228], [1.773, 1.486, 17.807], [10.017, 1.153, 23.331], [2.0, 6.437, 20.077], [8.542, 4.65, 21.939], [7.39, 7.443, 15.162], [7.174, 2.917, 20.075], [4.763, 1.155, 23.329], [6.015, 1.154, 21.744], [8.545, 1.152, 21.943], [3.207, 3.026, 18.354], [6.016, 8.153, 21.742], [4.763, 8.157, 23.326], [4.766, 4.656, 23.33], [0.742, 1.208, 19.546], [4.457, 4.654, 17.99], [1.931, 4.658, 18.201], [2.18, 6.409, 22.223], [5.553, 1.037, 16.215], [4.624, 6.432, 19.863], [7.43, 6.403, 22.228], [8.544, 8.155, 21.941], [6.015, 4.654, 21.746], [0.767, 1.155, 21.743], [9.568, 0.581, 18.623], [0.812, 6.408, 23.696], [3.235, 6.298, 18.318], [0.703, 1.347, 14.864], [4.375, 8.275, 14.842], [3.293, 8.159, 21.934], [3.295, 1.158, 21.937], [6.2, 9.923, 17.242], [7.429, 2.901, 22.229], [8.444, 3.099, 18.421], [2.177, 9.908, 22.224], [1.971, 2.856, 20.06], [5.712, 1.18, 19.589], [0.808, 9.908, 23.698], [2.18, 2.907, 22.226], [3.618, 2.908, 23.754], [1.653, 7.65, 17.883], [4.623, 2.927, 19.911], [7.158, 6.419, 20.147], [2.78, 6.121, 15.992], [6.054, 9.904, 23.696], [10.017, 4.652, 23.326], [6.06, 2.904, 23.702], [6.062, 6.408, 23.702], [8.865, 9.904, 23.761], [3.294, 4.657, 21.939], [9.965, 6.408, 20.062], [11.051, 4.677, 19.63], [0.766, 4.653, 21.74], [5.834, 8.28, 16.148], [9.032, 8.34, 15.013], [8.807, 9.5, 16.402], [10.327, 7.165, 15.567], [8.062, 3.096, 14.825], [6.368, 10.123, 14.737], [3.754, 0.475, 15.524], [8.942, 3.001, 16.379], [9.969, 2.9, 19.711], [8.135, 9.92, 18.199], [3.85, 1.846, 10.472], [4.235, 1.064, 12.042], [1.836, 9.25, 15.441], [3.624, 6.416, 12.347], [2.138, 1.361, 15.965], [2.02, 8.351, 12.989], [1.106, 6.219, 11.706], [8.834, 1.717, 13.845], [1.579, 7.561, 16.048], [4.741, 9.929, 19.777], [3.139, 9.509, 14.066], [3.223, 4.568, 15.208], [7.148, 7.907, 18.002], [2.97, 3.066, 16.134], [6.351, 2.666, 15.32]]}, "run_times": ["melt and quench of 2 cells with the learned potential PET-MAD, 64 runs (168 atoms): 1,980 to 5,431 s each on 4 vCPUs (AMD EPYC, Intel Xeon).", "r²SCAN relaxation, 128 runs (168 atoms): 87 to 1,129 s each on 16 vCPUs (AMD EPYC, Intel Xeon).", "HSE06 single point, 4 runs (168 atoms): 411 to 964 s each on 16 vCPUs (AMD EPYC, Intel Xeon)."]}